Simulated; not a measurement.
{"material": "amorphous Zn₀.₇Zr₀.₃O₁.₃ on GaN", "family": "amorphous insulators on GaN and silicon carbide", "design": {"channel": "GaN", "host": "Zn", "guest": "Zr", "share": 0.3, "nitrogen": 0}, "what": "one periodic stack of amorphous Zn₀.₇Zr₀.₃O₁.₃ and GaN(0001), with two interfaces", "formula": "Ga120Zn39Zr17H18N120O82", "method": "Quenched from the melt with the learned potential PET-MAD, and partly relaxed in r²SCAN with the channel's inner planes held. The barriers use this stack's line-up, HSE06 edges for the channel, and dielectric-dependent PBE0 edges for the vibrating glass. The channel is two mirrored halves, whose backs are capped with hydrogen and face each other across a gap.", "check_against_measurements": {"summary": "Barriers for holes were compared with 18 photoemission values from three groups, mostly of simple oxides on GaN. A change of insulator within one group's values was 0.63 eV off, against 1.03 eV for predicting no change, but among the metal oxides alone it was hardly better than predicting no change. Barriers for electrons failed the same check (1.6 eV off, no better than no change), and oxynitrides, the interface's own dipole and the other properties are unchecked.", "properties": {"barrier for holes": {"bar": "missed, with an error in a change of 0.63 eV, where 0.5 was allowed and predicting no change gives 1.03", "least_change_taken_as_resolved": "0.65 eV"}}, "failed": {"barrier for electrons": "an error in a change of 1.63 eV, against a bar of 0.50 and 1.60 for predicting no change"}}, "known_limit": "Against 12 measured cases on GaN and SiC, ten of this method's conduction edges were within about 0.8 eV, as often high as low. MgO's was about 3 eV too low, and that of an oxide of Al and Ti 1.5 eV too high. So a change in the barrier for electrons between insulators was no better than predicting none.", "caveats": ["By our own rule, a cell is partly crystallised if its cations' strongest Bragg peak is over half a perfect crystal's. Glassy ones have 0.15 to 0.4 of it, and some lie between.", "The hybrid's gaps of these glasses can miss those of real films by about 2 eV either way. Silica's is 9.9 eV against a measured 8.9 (Afanas'ev and Stesmans, 2000), and MgO's barriers on GaN are 2.3 eV for holes and 0.1 for electrons, against a measured 1.2 and 2.8 (Supardan and colleagues, 2019)."], "against_photoemission": "This very pair wasn't compared. In the check's ZnO on GaN, the barrier for holes is 0.71 eV below one group's measured value. This design may miss by another amount.", "quench_ps": 14.4, "partly_crystallised": false, "strongest_bragg_peak_of_the_cations": 0.349, "barriers_ev": {"electrons": 0.474, "holes": 0.575}, "r2scan_gap_at_one_k_point_ev": 2.299, "largest_force_left_ev_angstrom": 0.076, "structure_from_learned_potential": {"lattice_angstrom": [[9.567, 5.524, 0.0], [-9.567, 5.524, 0.0], [0.0, 0.0, 46.746]], "sites_fractional": [["Ga", 0.0023, 0.5021, 0.6], ["Ga", 0.1697, 0.8374, 0.6], ["Ga", 0.0008, 0.0036, 0.5999], ["Ga", 0.169, 0.337, 0.5989], ["Ga", 0.3374, 0.6702, 0.6007], ["Ga", 0.3361, 0.1685, 0.5998], ["Ga", 0.5036, 0.5046, 0.5998], ["Ga", 0.6724, 0.8402, 0.6014], ["Ga", 0.5034, 0.0058, 0.6014], ["Ga", 0.6708, 0.3388, 0.6006], ["Ga", 0.8376, 0.6718, 0.5985], ["Ga", 0.832, 0.1681, 0.5988], ["N", 0.1692, 0.6689, 0.5869], ["N", 0.3369, 0.0032, 0.5864], ["N", 0.1699, 0.1695, 0.5864], ["N", 0.3368, 0.5041, 0.5862], ["N", 0.5041, 0.8386, 0.5876], ["N", 0.5029, 0.3366, 0.587], ["N", 0.6694, 0.6723, 0.5865], ["N", 0.835, 0.0028, 0.5858], ["N", 0.6664, 0.1713, 0.5862], ["N", 0.8365, 0.5029, 0.5862], ["N", 0.0044, 0.8389, 0.5863], ["N", 0.0008, 0.3354, 0.5864], ["Ga", 0.1672, 0.6669, 0.5449], ["Ga", 0.3342, 0.0004, 0.5448], ["Ga", 0.1671, 0.1668, 0.5446], ["Ga", 0.334, 0.5009, 0.5446], ["Ga", 0.5009, 0.8343, 0.5454], ["Ga", 0.5005, 0.3337, 0.5449], ["Ga", 0.6668, 0.6678, 0.5447], ["Ga", 0.8332, 0.9998, 0.5445], ["Ga", 0.666, 0.167, 0.5447], ["Ga", 0.8336, 0.4998, 0.5445], ["Ga", 0.001, 0.8344, 0.5446], ["Ga", 0.0, 0.3336, 0.5445], ["N", 0.0, 0.5, 0.531], ["N", 0.1667, 0.8333, 0.531], ["N", 0.0, 0.0, 0.531], ["N", 0.1667, 0.3333, 0.531], ["N", 0.3333, 0.6667, 0.531], ["N", 0.3333, 0.1667, 0.531], ["N", 0.5, 0.5, 0.531], ["N", 0.6667, 0.8333, 0.531], ["N", 0.5, 0.0, 0.531], ["N", 0.6667, 0.3333, 0.531], ["N", 0.8333, 0.6667, 0.531], ["N", 0.8333, 0.1667, 0.531], ["Ga", 0.0, 0.5, 0.4891], ["Ga", 0.1667, 0.8333, 0.4891], ["Ga", 0.0, 0.0, 0.4891], ["Ga", 0.1667, 0.3333, 0.4891], ["Ga", 0.3333, 0.6667, 0.4891], ["Ga", 0.3333, 0.1667, 0.4891], ["Ga", 0.5, 0.5, 0.4891], ["Ga", 0.6667, 0.8333, 0.4891], ["Ga", 0.5, 0.0, 0.4891], ["Ga", 0.6667, 0.3333, 0.4891], ["Ga", 0.8333, 0.6667, 0.4891], ["Ga", 0.8333, 0.1667, 0.4891], ["N", 0.1667, 0.6667, 0.4754], ["N", 0.3333, 1.0, 0.4754], ["N", 0.1667, 0.1667, 0.4754], ["N", 0.3333, 0.5, 0.4754], ["N", 0.5, 0.8333, 0.4754], ["N", 0.5, 0.3333, 0.4754], ["N", 0.6667, 0.6667, 0.4754], ["N", 0.8333, 1.0, 0.4754], ["N", 0.6667, 0.1667, 0.4754], ["N", 0.8333, 0.5, 0.4754], ["N", 0.0, 0.8333, 0.4754], ["N", 1.0, 0.3333, 0.4754], ["Ga", 0.1667, 0.6667, 0.4335], ["Ga", 0.3333, 1.0, 0.4335], ["Ga", 0.1667, 0.1667, 0.4335], ["Ga", 0.3333, 0.5, 0.4335], ["Ga", 0.5, 0.8333, 0.4335], ["Ga", 0.5, 0.3333, 0.4335], ["Ga", 0.6667, 0.6667, 0.4335], ["Ga", 0.8333, 1.0, 0.4335], ["Ga", 0.6667, 0.1667, 0.4335], ["Ga", 0.8333, 0.5, 0.4335], ["Ga", 0.0, 0.8333, 0.4335], ["Ga", 1.0, 0.3333, 0.4335], ["N", 0.0, 0.5, 0.4198], ["N", 0.1667, 0.8333, 0.4198], ["N", 0.0, 0.0, 0.4198], ["N", 0.1667, 0.3333, 0.4198], ["N", 0.3333, 0.6667, 0.4198], ["N", 0.3333, 0.1667, 0.4198], ["N", 0.5, 0.5, 0.4198], ["N", 0.6667, 0.8333, 0.4198], ["N", 0.5, 0.0, 0.4198], ["N", 0.6667, 0.3333, 0.4198], ["N", 0.8333, 0.6667, 0.4198], ["N", 0.8333, 0.1667, 0.4198], ["Ga", 0.0, 0.5, 0.378], ["Ga", 0.1667, 0.8333, 0.378], ["Ga", 0.0, 0.0, 0.378], ["Ga", 0.1667, 0.3333, 0.378], ["Ga", 0.3333, 0.6667, 0.378], ["Ga", 0.3333, 0.1667, 0.378], ["Ga", 0.5, 0.5, 0.378], ["Ga", 0.6667, 0.8333, 0.378], ["Ga", 0.5, 0.0, 0.378], ["Ga", 0.6667, 0.3333, 0.378], ["Ga", 0.8333, 0.6667, 0.378], ["Ga", 0.8333, 0.1667, 0.378], ["N", 0.1667, 0.6667, 0.3643], ["N", 0.3333, 1.0, 0.3643], ["N", 0.1667, 0.1667, 0.3643], ["N", 0.3333, 0.5, 0.3643], ["N", 0.5, 0.8333, 0.3643], ["N", 0.5, 0.3333, 0.3643], ["N", 0.6667, 0.6667, 0.3643], ["N", 0.8333, 1.0, 0.3643], ["N", 0.6667, 0.1667, 0.3643], ["N", 0.8333, 0.5, 0.3643], ["N", 0.0, 0.8333, 0.3643], ["N", 1.0, 0.3333, 0.3643], ["H", 0.3333, 1.0, 0.3425], ["H", 0.1667, 0.1667, 0.3425], ["H", 0.3333, 0.5, 0.3425], ["H", 0.5, 0.8333, 0.3425], ["H", 0.6667, 0.6667, 0.3425], ["H", 0.6667, 0.1667, 0.3425], ["H", 0.8333, 0.5, 0.3425], ["H", 0.0, 0.8333, 0.3425], ["H", 1.0, 0.3333, 0.3425], ["Ga", 0.9961, 0.4934, 0.9997], ["Ga", 0.1651, 0.8276, 0.9998], ["Ga", 0.0011, 0.9955, 0.9996], ["Ga", 0.1658, 0.3289, 0.0014], ["Ga", 0.3307, 0.6622, 1.0], ["Ga", 0.3318, 0.1612, 0.9997], ["Ga", 0.4981, 0.4969, 0.0005], ["Ga", 0.6648, 0.8286, 0.0019], ["Ga", 0.4971, 0.9942, 0.0003], ["Ga", 0.6638, 0.3302, 0.0007], ["Ga", 0.8336, 0.6643, 0.998], ["Ga", 0.832, 0.1615, 0.0027], ["N", 0.1635, 0.6606, 0.0134], ["N", 0.3317, 0.9955, 0.0136], ["N", 0.1667, 0.1619, 0.0137], ["N", 0.332, 0.4977, 0.0141], ["N", 0.4966, 0.829, 0.0141], ["N", 0.4967, 0.3287, 0.0138], ["N", 0.6663, 0.662, 0.0135], ["N", 0.8342, 0.9953, 0.0142], ["N", 0.6633, 0.162, 0.0139], ["N", 0.8311, 0.4964, 0.0133], ["N", 1.0, 0.8294, 0.0134], ["N", 0.9984, 0.3293, 0.0145], ["Ga", 0.1663, 0.6659, 0.0553], ["Ga", 0.333, 0.9995, 0.0554], ["Ga", 0.1668, 0.1657, 0.0555], ["Ga", 0.3335, 0.5001, 0.0557], ["Ga", 0.4993, 0.8328, 0.0558], ["Ga", 0.4994, 0.3326, 0.0555], ["Ga", 0.6672, 0.6657, 0.0554], ["Ga", 0.8341, 0.9993, 0.0559], ["Ga", 0.6659, 0.1661, 0.0557], ["Ga", 0.8333, 0.5001, 0.0551], ["Ga", 0.9998, 0.8326, 0.0551], ["Ga", 0.0002, 0.3336, 0.0559], ["N", 0.0, 0.5, 0.0693], ["N", 0.1667, 0.8333, 0.0693], ["N", 0.0, 0.0, 0.0693], ["N", 0.1667, 0.3333, 0.0693], ["N", 0.3333, 0.6667, 0.0693], ["N", 0.3333, 0.1667, 0.0693], ["N", 0.5, 0.5, 0.0693], ["N", 0.6667, 0.8333, 0.0693], ["N", 0.5, 0.0, 0.0693], ["N", 0.6667, 0.3333, 0.0693], ["N", 0.8333, 0.6667, 0.0693], ["N", 0.8333, 0.1667, 0.0693], ["Ga", 0.0, 0.5, 0.1111], ["Ga", 0.1667, 0.8333, 0.1111], ["Ga", 0.0, 0.0, 0.1111], ["Ga", 0.1667, 0.3333, 0.1111], ["Ga", 0.3333, 0.6667, 0.1111], ["Ga", 0.3333, 0.1667, 0.1111], ["Ga", 0.5, 0.5, 0.1111], ["Ga", 0.6667, 0.8333, 0.1111], ["Ga", 0.5, 0.0, 0.1111], ["Ga", 0.6667, 0.3333, 0.1111], ["Ga", 0.8333, 0.6667, 0.1111], ["Ga", 0.8333, 0.1667, 0.1111], ["N", 0.1667, 0.6667, 0.1248], ["N", 0.3333, 1.0, 0.1248], ["N", 0.1667, 0.1667, 0.1248], ["N", 0.3333, 0.5, 0.1248], ["N", 0.5, 0.8333, 0.1248], ["N", 0.5, 0.3333, 0.1248], ["N", 0.6667, 0.6667, 0.1248], ["N", 0.8333, 1.0, 0.1248], ["N", 0.6667, 0.1667, 0.1248], ["N", 0.8333, 0.5, 0.1248], ["N", 0.0, 0.8333, 0.1248], ["N", 1.0, 0.3333, 0.1248], ["Ga", 0.1667, 0.6667, 0.1667], ["Ga", 0.3333, 1.0, 0.1667], ["Ga", 0.1667, 0.1667, 0.1667], ["Ga", 0.3333, 0.5, 0.1667], ["Ga", 0.5, 0.8333, 0.1667], ["Ga", 0.5, 0.3333, 0.1667], ["Ga", 0.6667, 0.6667, 0.1667], ["Ga", 0.8333, 1.0, 0.1667], ["Ga", 0.6667, 0.1667, 0.1667], ["Ga", 0.8333, 0.5, 0.1667], ["Ga", 0.0, 0.8333, 0.1667], ["Ga", 1.0, 0.3333, 0.1667], ["N", 0.0, 0.5, 0.1804], ["N", 0.1667, 0.8333, 0.1804], ["N", 0.0, 0.0, 0.1804], ["N", 0.1667, 0.3333, 0.1804], ["N", 0.3333, 0.6667, 0.1804], ["N", 0.3333, 0.1667, 0.1804], ["N", 0.5, 0.5, 0.1804], ["N", 0.6667, 0.8333, 0.1804], ["N", 0.5, 0.0, 0.1804], ["N", 0.6667, 0.3333, 0.1804], ["N", 0.8333, 0.6667, 0.1804], ["N", 0.8333, 0.1667, 0.1804], ["Ga", 0.0, 0.5, 0.2222], ["Ga", 0.1667, 0.8333, 0.2222], ["Ga", 0.0, 0.0, 0.2222], ["Ga", 0.1667, 0.3333, 0.2222], ["Ga", 0.3333, 0.6667, 0.2222], ["Ga", 0.3333, 0.1667, 0.2222], ["Ga", 0.5, 0.5, 0.2222], ["Ga", 0.6667, 0.8333, 0.2222], ["Ga", 0.5, 0.0, 0.2222], ["Ga", 0.6667, 0.3333, 0.2222], ["Ga", 0.8333, 0.6667, 0.2222], ["Ga", 0.8333, 0.1667, 0.2222], ["N", 0.1667, 0.6667, 0.2359], ["N", 0.3333, 1.0, 0.2359], ["N", 0.1667, 0.1667, 0.2359], ["N", 0.3333, 0.5, 0.2359], ["N", 0.5, 0.8333, 0.2359], ["N", 0.5, 0.3333, 0.2359], ["N", 0.6667, 0.6667, 0.2359], ["N", 0.8333, 1.0, 0.2359], ["N", 0.6667, 0.1667, 0.2359], ["N", 0.8333, 0.5, 0.2359], ["N", 0.0, 0.8333, 0.2359], ["N", 1.0, 0.3333, 0.2359], ["H", 0.3333, 1.0, 0.2577], ["H", 0.1667, 0.1667, 0.2577], ["H", 0.3333, 0.5, 0.2577], ["H", 0.5, 0.8333, 0.2577], ["H", 0.6667, 0.6667, 0.2577], ["H", 0.6667, 0.1667, 0.2577], ["H", 0.8333, 0.5, 0.2577], ["H", 0.0, 0.8333, 0.2577], ["H", 1.0, 0.3333, 0.2577], ["O", 0.2284, 0.6807, 0.7482], ["Zn", 0.3555, 0.2903, 0.839], ["O", 0.0346, 0.725, 0.8504], ["Zr", 0.673, 0.9005, 0.7234], ["Zr", 0.6867, 0.1916, 0.6686], ["Zr", 0.6742, 0.1636, 0.9378], ["O", 0.3234, 0.7258, 0.8497], ["O", 0.3356, 0.6624, 0.9598], ["Zn", 0.775, 0.503, 0.725], ["O", 0.0578, 0.45, 0.8593], ["O", 0.0577, 0.1013, 0.7486], ["Zn", 0.147, 0.1543, 0.9375], ["O", 0.8946, 0.2381, 0.6859], ["O", 0.4966, 0.9903, 0.9594], ["O", 0.6643, 0.008, 0.6861], ["Zn", 0.2102, 0.1487, 0.7741], ["Zr", 0.8926, 0.2989, 0.8303], ["Zn", 0.6819, 0.6822, 0.6557], ["O", 0.2029, 0.4827, 0.6902], ["O", 0.53, 0.7295, 0.6962], ["O", 0.3656, 0.5334, 0.738], ["O", 0.4894, 0.6647, 0.9072], ["O", 0.6378, 0.8918, 0.8539], ["O", 0.1862, 0.2586, 0.8524], ["Zr", 0.8755, 0.0519, 0.6683], ["Zn", 0.3055, 0.0327, 0.8142], ["O", 0.3037, 0.3118, 0.9142], ["Zr", 0.5999, 0.0775, 0.7722], ["O", 0.3167, 0.9919, 0.8546], ["Zn", 0.1796, 0.6795, 0.6598], ["Zr", 0.3128, 0.9745, 0.9322], ["Zn", 0.1795, 0.1762, 0.6548], ["O", 0.9979, 0.0256, 0.6389], ["O", 0.6571, 0.8364, 0.9629], ["Zr", 0.4671, 0.9399, 0.8468], ["O", 0.0017, 0.9924, 0.9598], ["O", 0.9907, 0.4776, 0.96], ["Zr", 0.6409, 0.2914, 0.8792], ["O", 0.4762, 0.4755, 0.9614], ["O", 0.7706, 0.1095, 0.7456], ["O", 0.0117, 0.4912, 0.8046], ["O", 0.8167, 0.7903, 0.8025], ["O", 0.5024, 0.6475, 0.7977], ["O", 0.1185, 0.9945, 0.8033], ["O", 0.1873, 0.8455, 0.6391], ["O", 0.3318, 0.2661, 0.7426], ["O", 0.5264, 0.8852, 0.7534], ["O", 0.993, 0.6435, 0.9135], ["O", 0.4996, 0.163, 0.9145], ["Zn", 0.1292, 0.9051, 0.8715], ["Zn", 0.8824, 0.3071, 0.7239], ["O", 0.9055, 0.1822, 0.8636], ["O", 0.8102, 0.1589, 0.6376], ["Zn", 0.997, 0.3158, 0.9443], ["O", 0.5112, 0.5093, 0.6397], ["O", 0.0909, 0.1739, 0.6899], ["Zn", 0.3141, 0.6608, 0.7115], ["O", 0.1874, 0.4968, 0.9105], ["Zr", 0.4765, 0.3359, 0.934], ["Zn", 0.8312, 0.9743, 0.9435], ["Zn", 0.6629, 0.6409, 0.779], ["O", 0.3974, 0.3951, 0.6905], ["O", 0.5077, 0.0176, 0.6414], ["Zn", 0.5098, 0.8392, 0.6616], ["Zr", 0.5077, 0.8114, 0.9347], ["Zn", 0.1035, 0.728, 0.7275], ["Zn", 0.0859, 0.5112, 0.7652], ["O", 0.6249, 0.1296, 0.8589], ["O", 0.3314, 0.1475, 0.9592], ["O", 0.6703, 0.7391, 0.743], ["O", 0.1846, 0.8253, 0.9604], ["Zn", 0.3194, 0.6545, 0.8867], ["Zn", 0.8926, 0.7709, 0.8381], ["Zr", 0.2053, 0.3231, 0.7203], ["Zn", 0.9647, 0.8085, 0.9314], ["O", 0.7917, 0.3174, 0.9111], ["O", 0.6816, 0.351, 0.6411], ["Zn", 0.1357, 0.6284, 0.8336], ["O", 0.4558, 0.9782, 0.8057], ["O", 0.9926, 0.1715, 0.9143], ["Zn", 0.5109, 0.3316, 0.7728], ["Zn", 0.6146, 0.741, 0.8291], ["O", 0.6132, 0.4748, 0.7444], ["Zn", 0.4971, 0.3374, 0.661], ["O", 0.6481, 0.4679, 0.9104], ["O", 0.8039, 0.4231, 0.8528], ["O", 0.1602, 0.3217, 0.9621], ["O", 0.223, 0.0099, 0.7006], ["O", 0.7741, 0.3727, 0.6944], ["Zr", 0.5401, 0.5625, 0.7165], ["Zn", 0.9704, 0.858, 0.7774], ["Zr", 0.1036, 0.3179, 0.8833], ["O", 0.6986, 0.6613, 0.856], ["Zn", 0.3425, 0.5012, 0.6588], ["O", 0.3695, 0.2289, 0.8017], ["Zr", 0.8078, 0.9818, 0.8799], ["O", 0.8451, 0.6635, 0.9593], ["Zn", 0.4138, 0.6907, 0.7675], ["O", 0.8954, 0.4663, 0.7481], ["O", 0.0277, 0.6481, 0.69], ["O", 0.9674, 0.1921, 0.8074], ["O", 0.8392, 0.671, 0.6376], ["O", 0.3362, 0.8221, 0.6867], ["O", 0.1737, 0.342, 0.6384], ["Zn", 0.6588, 0.6462, 0.8975], ["Zn", 0.9466, 0.1669, 0.767], ["Zn", 0.3954, 0.161, 0.7204], ["O", 0.3353, 0.1644, 0.6403], ["O", 0.8136, 0.8432, 0.9098], ["O", 0.0022, 0.8084, 0.7418], ["O", 0.4995, 0.1725, 0.6851], ["O", 0.002, 0.5057, 0.6405], ["O", 0.6869, 0.8499, 0.6418], ["Zn", 0.0475, 0.3777, 0.6631], ["O", 0.3529, 0.8333, 0.9115], ["Zn", 0.8166, 0.4398, 0.7859], ["O", 0.6732, 0.9968, 0.9146], ["Zn", 0.672, 0.4943, 0.8373], ["Zr", 0.8578, 0.5436, 0.6661], ["Zn", 0.3147, 0.4821, 0.9403], ["Zr", 0.3255, 0.9839, 0.6681], ["Zn", 0.8267, 0.5026, 0.9375], ["O", 0.9605, 0.9552, 0.8588], ["O", 0.7423, 0.2387, 0.7987], ["O", 0.0629, 0.3476, 0.7448], ["Zn", 0.1404, 0.6417, 0.9382], ["Zn", 0.0389, 0.9703, 0.7172], ["O", 0.1472, 0.9591, 0.9115], ["O", 0.7117, 0.5831, 0.6889], ["O", 0.5162, 0.1687, 0.7526], ["O", 0.6753, 0.4791, 0.7974], ["Zn", 0.0441, 0.0938, 0.8282], ["O", 0.5173, 0.3459, 0.859], ["O", 0.8251, 0.1561, 0.9626], ["O", 0.343, 0.6695, 0.6406], ["O", 0.6506, 0.318, 0.9609], ["Zn", 0.9588, 0.557, 0.8773], ["O", 0.8519, 0.9307, 0.7019]]}, "structure_after_r2scan": {"lattice_angstrom": [[9.567, 5.524, 0.0], [-9.567, 5.524, 0.0], [0.0, 0.0, 46.746]], "sites_fractional": [["Ga", 0.0009, 0.5023, 0.6005], ["Ga", 0.1689, 0.8377, 0.6001], ["Ga", 0.9998, 0.0039, 0.5999], ["Ga", 0.1683, 0.3372, 0.5991], ["Ga", 0.3369, 0.6707, 0.6005], ["Ga", 0.335, 0.1682, 0.6001], ["Ga", 0.5037, 0.505, 0.5996], ["Ga", 0.6719, 0.8403, 0.6013], ["Ga", 0.5022, 0.0056, 0.6015], ["Ga", 0.6692, 0.3385, 0.6008], ["Ga", 0.8374, 0.6706, 0.5987], ["Ga", 0.8308, 0.168, 0.5989], ["N", 0.1683, 0.6691, 0.587], ["N", 0.3362, 0.0034, 0.5864], ["N", 0.1692, 0.1697, 0.5865], ["N", 0.3362, 0.5042, 0.5862], ["N", 0.504, 0.8391, 0.5875], ["N", 0.5016, 0.3361, 0.5869], ["N", 0.6698, 0.6728, 0.5864], ["N", 0.8344, 0.0034, 0.5858], ["N", 0.6653, 0.1711, 0.5863], ["N", 0.8356, 0.5019, 0.5862], ["N", 0.0037, 0.8392, 0.5864], ["N", 0.0001, 0.3357, 0.5866], ["Ga", 0.1669, 0.6669, 0.545], ["Ga", 0.3342, 0.0005, 0.5449], ["Ga", 0.1671, 0.1669, 0.5447], ["Ga", 0.3339, 0.5008, 0.5446], ["Ga", 0.5009, 0.8345, 0.5454], ["Ga", 0.5004, 0.3335, 0.545], ["Ga", 0.667, 0.668, 0.5448], ["Ga", 0.8332, 0.9999, 0.5445], ["Ga", 0.6658, 0.1671, 0.5448], ["Ga", 0.8335, 0.4997, 0.5446], ["Ga", 0.0009, 0.8345, 0.5447], ["Ga", 0.9999, 0.3338, 0.5447], ["N", 0.0, 0.5, 0.531], ["N", 0.1667, 0.8333, 0.531], ["N", 0.0, 0.0, 0.531], ["N", 0.1667, 0.3333, 0.531], ["N", 0.3333, 0.6667, 0.531], ["N", 0.3333, 0.1667, 0.531], ["N", 0.5, 0.5, 0.531], ["N", 0.6667, 0.8333, 0.531], ["N", 0.5, 0.0, 0.531], ["N", 0.6667, 0.3333, 0.531], ["N", 0.8333, 0.6667, 0.531], ["N", 0.8333, 0.1667, 0.531], ["Ga", 0.0, 0.5, 0.4891], ["Ga", 0.1667, 0.8333, 0.4891], ["Ga", 0.0, 0.0, 0.4891], ["Ga", 0.1667, 0.3333, 0.4891], ["Ga", 0.3333, 0.6667, 0.4891], ["Ga", 0.3333, 0.1667, 0.4891], ["Ga", 0.5, 0.5, 0.4891], ["Ga", 0.6667, 0.8333, 0.4891], ["Ga", 0.5, 0.0, 0.4891], ["Ga", 0.6667, 0.3333, 0.4891], ["Ga", 0.8333, 0.6667, 0.4891], ["Ga", 0.8333, 0.1667, 0.4891], ["N", 0.1667, 0.6667, 0.4754], ["N", 0.3333, 1.0, 0.4754], ["N", 0.1667, 0.1667, 0.4754], ["N", 0.3333, 0.5, 0.4754], ["N", 0.5, 0.8333, 0.4754], ["N", 0.5, 0.3333, 0.4754], ["N", 0.6667, 0.6667, 0.4754], ["N", 0.8333, 1.0, 0.4754], ["N", 0.6667, 0.1667, 0.4754], ["N", 0.8333, 0.5, 0.4754], ["N", 0.0, 0.8333, 0.4754], ["N", 1.0, 0.3333, 0.4754], ["Ga", 0.1667, 0.6667, 0.4335], ["Ga", 0.3333, 1.0, 0.4335], ["Ga", 0.1667, 0.1667, 0.4335], ["Ga", 0.3333, 0.5, 0.4335], ["Ga", 0.5, 0.8333, 0.4335], ["Ga", 0.5, 0.3333, 0.4335], ["Ga", 0.6667, 0.6667, 0.4335], ["Ga", 0.8333, 1.0, 0.4335], ["Ga", 0.6667, 0.1667, 0.4335], ["Ga", 0.8333, 0.5, 0.4335], ["Ga", 0.0, 0.8333, 0.4335], ["Ga", 1.0, 0.3333, 0.4335], ["N", 0.0, 0.5, 0.4198], ["N", 0.1667, 0.8333, 0.4198], ["N", 0.0, 0.0, 0.4198], ["N", 0.1667, 0.3333, 0.4198], ["N", 0.3333, 0.6667, 0.4198], ["N", 0.3333, 0.1667, 0.4198], ["N", 0.5, 0.5, 0.4198], ["N", 0.6667, 0.8333, 0.4198], ["N", 0.5, 0.0, 0.4198], ["N", 0.6667, 0.3333, 0.4198], ["N", 0.8333, 0.6667, 0.4198], ["N", 0.8333, 0.1667, 0.4198], ["Ga", 0.0, 0.5, 0.378], ["Ga", 0.1667, 0.8333, 0.378], ["Ga", 0.0, 0.0, 0.378], ["Ga", 0.1667, 0.3333, 0.378], ["Ga", 0.3333, 0.6667, 0.378], ["Ga", 0.3333, 0.1667, 0.378], ["Ga", 0.5, 0.5, 0.378], ["Ga", 0.6667, 0.8333, 0.378], ["Ga", 0.5, 0.0, 0.378], ["Ga", 0.6667, 0.3333, 0.378], ["Ga", 0.8333, 0.6667, 0.378], ["Ga", 0.8333, 0.1667, 0.378], ["N", 0.1667, 0.6667, 0.3643], ["N", 0.3333, 1.0, 0.3643], ["N", 0.1667, 0.1667, 0.3643], ["N", 0.3333, 0.5, 0.3643], ["N", 0.5, 0.8333, 0.3643], ["N", 0.5, 0.3333, 0.3643], ["N", 0.6667, 0.6667, 0.3643], ["N", 0.8333, 1.0, 0.3643], ["N", 0.6667, 0.1667, 0.3643], ["N", 0.8333, 0.5, 0.3643], ["N", 0.0, 0.8333, 0.3643], ["N", 1.0, 0.3333, 0.3643], ["H", 0.3333, 1.0, 0.3425], ["H", 0.1667, 0.1667, 0.3425], ["H", 0.3333, 0.5, 0.3425], ["H", 0.5, 0.8333, 0.3425], ["H", 0.6667, 0.6667, 0.3425], ["H", 0.6667, 0.1667, 0.3425], ["H", 0.8333, 0.5, 0.3425], ["H", 0.0, 0.8333, 0.3425], ["H", 1.0, 0.3333, 0.3425], ["Ga", 0.9961, 0.494, 0.9998], ["Ga", 0.1654, 0.8283, 0.9993], ["Ga", 0.0007, 0.9962, 0.9994], ["Ga", 0.1656, 0.3295, 0.0011], ["Ga", 0.3309, 0.6633, 0.9997], ["Ga", 0.3314, 0.1619, 0.9994], ["Ga", 0.4976, 0.4975, 0.0004], ["Ga", 0.6645, 0.8292, 0.0017], ["Ga", 0.497, 0.9953, 0.0], ["Ga", 0.6635, 0.3312, 0.0006], ["Ga", 0.8338, 0.665, 0.9978], ["Ga", 0.8316, 0.1624, 0.0025], ["N", 0.1638, 0.6616, 0.0132], ["N", 0.3317, 0.9962, 0.0134], ["N", 0.1665, 0.1626, 0.0136], ["N", 0.3318, 0.4986, 0.014], ["N", 0.4966, 0.83, 0.014], ["N", 0.4962, 0.3294, 0.0137], ["N", 0.6664, 0.6627, 0.0134], ["N", 0.8338, 0.9961, 0.0141], ["N", 0.6631, 0.1628, 0.0138], ["N", 0.8312, 0.4973, 0.0133], ["N", 0.0004, 0.8302, 0.0131], ["N", 0.9984, 0.3298, 0.0144], ["Ga", 0.1663, 0.6661, 0.0551], ["Ga", 0.333, 0.9996, 0.0552], ["Ga", 0.1667, 0.1658, 0.0553], ["Ga", 0.3333, 0.5003, 0.0555], ["Ga", 0.4992, 0.833, 0.0556], ["Ga", 0.4992, 0.3326, 0.0554], ["Ga", 0.6672, 0.6658, 0.0552], ["Ga", 0.834, 0.9994, 0.0557], ["Ga", 0.6657, 0.1662, 0.0556], ["Ga", 0.8333, 0.5003, 0.0551], ["Ga", 1.0, 0.8327, 0.0549], ["Ga", 0.0002, 0.3337, 0.0558], ["N", 0.0, 0.5, 0.0693], ["N", 0.1667, 0.8333, 0.0693], ["N", 0.0, 0.0, 0.0693], ["N", 0.1667, 0.3333, 0.0693], ["N", 0.3333, 0.6667, 0.0693], ["N", 0.3333, 0.1667, 0.0693], ["N", 0.5, 0.5, 0.0693], ["N", 0.6667, 0.8333, 0.0693], ["N", 0.5, 0.0, 0.0693], ["N", 0.6667, 0.3333, 0.0693], ["N", 0.8333, 0.6667, 0.0693], ["N", 0.8333, 0.1667, 0.0693], ["Ga", 0.0, 0.5, 0.1111], ["Ga", 0.1667, 0.8333, 0.1111], ["Ga", 0.0, 0.0, 0.1111], ["Ga", 0.1667, 0.3333, 0.1111], ["Ga", 0.3333, 0.6667, 0.1111], ["Ga", 0.3333, 0.1667, 0.1111], ["Ga", 0.5, 0.5, 0.1111], ["Ga", 0.6667, 0.8333, 0.1111], ["Ga", 0.5, 0.0, 0.1111], ["Ga", 0.6667, 0.3333, 0.1111], ["Ga", 0.8333, 0.6667, 0.1111], ["Ga", 0.8333, 0.1667, 0.1111], ["N", 0.1667, 0.6667, 0.1248], ["N", 0.3333, 1.0, 0.1248], ["N", 0.1667, 0.1667, 0.1248], ["N", 0.3333, 0.5, 0.1248], ["N", 0.5, 0.8333, 0.1248], ["N", 0.5, 0.3333, 0.1248], ["N", 0.6667, 0.6667, 0.1248], ["N", 0.8333, 1.0, 0.1248], ["N", 0.6667, 0.1667, 0.1248], ["N", 0.8333, 0.5, 0.1248], ["N", 0.0, 0.8333, 0.1248], ["N", 1.0, 0.3333, 0.1248], ["Ga", 0.1667, 0.6667, 0.1667], ["Ga", 0.3333, 1.0, 0.1667], ["Ga", 0.1667, 0.1667, 0.1667], ["Ga", 0.3333, 0.5, 0.1667], ["Ga", 0.5, 0.8333, 0.1667], ["Ga", 0.5, 0.3333, 0.1667], ["Ga", 0.6667, 0.6667, 0.1667], ["Ga", 0.8333, 1.0, 0.1667], ["Ga", 0.6667, 0.1667, 0.1667], ["Ga", 0.8333, 0.5, 0.1667], ["Ga", 0.0, 0.8333, 0.1667], ["Ga", 1.0, 0.3333, 0.1667], ["N", 0.0, 0.5, 0.1804], ["N", 0.1667, 0.8333, 0.1804], ["N", 0.0, 0.0, 0.1804], ["N", 0.1667, 0.3333, 0.1804], ["N", 0.3333, 0.6667, 0.1804], ["N", 0.3333, 0.1667, 0.1804], ["N", 0.5, 0.5, 0.1804], ["N", 0.6667, 0.8333, 0.1804], ["N", 0.5, 0.0, 0.1804], ["N", 0.6667, 0.3333, 0.1804], ["N", 0.8333, 0.6667, 0.1804], ["N", 0.8333, 0.1667, 0.1804], ["Ga", 0.0, 0.5, 0.2222], ["Ga", 0.1667, 0.8333, 0.2222], ["Ga", 0.0, 0.0, 0.2222], ["Ga", 0.1667, 0.3333, 0.2222], ["Ga", 0.3333, 0.6667, 0.2222], ["Ga", 0.3333, 0.1667, 0.2222], ["Ga", 0.5, 0.5, 0.2222], ["Ga", 0.6667, 0.8333, 0.2222], ["Ga", 0.5, 0.0, 0.2222], ["Ga", 0.6667, 0.3333, 0.2222], ["Ga", 0.8333, 0.6667, 0.2222], ["Ga", 0.8333, 0.1667, 0.2222], ["N", 0.1667, 0.6667, 0.2359], ["N", 0.3333, 1.0, 0.2359], ["N", 0.1667, 0.1667, 0.2359], ["N", 0.3333, 0.5, 0.2359], ["N", 0.5, 0.8333, 0.2359], ["N", 0.5, 0.3333, 0.2359], ["N", 0.6667, 0.6667, 0.2359], ["N", 0.8333, 1.0, 0.2359], ["N", 0.6667, 0.1667, 0.2359], ["N", 0.8333, 0.5, 0.2359], ["N", 0.0, 0.8333, 0.2359], ["N", 1.0, 0.3333, 0.2359], ["H", 0.3333, 1.0, 0.2577], ["H", 0.1667, 0.1667, 0.2577], ["H", 0.3333, 0.5, 0.2577], ["H", 0.5, 0.8333, 0.2577], ["H", 0.6667, 0.6667, 0.2577], ["H", 0.6667, 0.1667, 0.2577], ["H", 0.8333, 0.5, 0.2577], ["H", 0.0, 0.8333, 0.2577], ["H", 1.0, 0.3333, 0.2577], ["O", 0.2358, 0.6913, 0.7465], ["Zn", 0.3596, 0.3042, 0.8376], ["O", 0.0342, 0.7297, 0.8503], ["Zr", 0.6741, 0.9034, 0.7242], ["Zr", 0.6861, 0.1928, 0.6686], ["Zr", 0.6722, 0.1649, 0.9375], ["O", 0.324, 0.7287, 0.8498], ["O", 0.3367, 0.6654, 0.9595], ["Zn", 0.831, 0.5948, 0.7343], ["O", 0.0641, 0.4569, 0.859], ["O", 0.0281, 0.056, 0.7541], ["Zn", 0.1459, 0.1528, 0.9369], ["O", 0.9001, 0.2366, 0.6861], ["O", 0.4961, 0.992, 0.9592], ["O", 0.6638, 0.0094, 0.6864], ["Zn", 0.2095, 0.1511, 0.7739], ["Zr", 0.9099, 0.31, 0.8289], ["Zn", 0.6867, 0.6852, 0.6552], ["O", 0.2079, 0.4897, 0.689], ["O", 0.5315, 0.7335, 0.6973], ["O", 0.3721, 0.5355, 0.738], ["O", 0.4887, 0.6667, 0.9068], ["O", 0.6405, 0.8969, 0.8542], ["O", 0.1892, 0.2662, 0.852], ["Zr", 0.8725, 0.0514, 0.6684], ["Zn", 0.3145, 0.0449, 0.8146], ["O", 0.3026, 0.314, 0.9138], ["Zr", 0.6027, 0.0812, 0.7736], ["O", 0.3144, 0.9966, 0.855], ["Zn", 0.1783, 0.6788, 0.6596], ["Zr", 0.3129, 0.9768, 0.9317], ["Zn", 0.1775, 0.1783, 0.6548], ["O", 0.9967, 0.0296, 0.6389], ["O", 0.6561, 0.8372, 0.9627], ["Zr", 0.4636, 0.9427, 0.8489], ["O", 0.9994, 0.9935, 0.9597], ["O", 0.9903, 0.478, 0.9601], ["Zr", 0.6431, 0.2984, 0.8791], ["O", 0.4743, 0.4758, 0.9613], ["O", 0.771, 0.1145, 0.7453], ["O", 0.0206, 0.4994, 0.8032], ["O", 0.8159, 0.7996, 0.8027], ["O", 0.4999, 0.6483, 0.7984], ["O", 0.1258, 0.9977, 0.8038], ["O", 0.1879, 0.8482, 0.6392], ["O", 0.3159, 0.2562, 0.7406], ["O", 0.5331, 0.8876, 0.7552], ["O", 0.9918, 0.6456, 0.9133], ["O", 0.4982, 0.1666, 0.9148], ["Zn", 0.1263, 0.9146, 0.8709], ["Zn", 0.8733, 0.3112, 0.7236], ["O", 0.9094, 0.1887, 0.8629], ["O", 0.8073, 0.1592, 0.6377], ["Zn", 0.9957, 0.3156, 0.9442], ["O", 0.5135, 0.5117, 0.6392], ["O", 0.0984, 0.1667, 0.6918], ["Zn", 0.324, 0.6664, 0.7115], ["O", 0.1867, 0.5004, 0.9107], ["Zr", 0.4744, 0.337, 0.9337], ["Zn", 0.8296, 0.9762, 0.9433], ["Zn", 0.663, 0.6483, 0.7805], ["O", 0.4049, 0.4042, 0.6899], ["O", 0.5033, 0.0162, 0.6415], ["Zn", 0.5113, 0.8392, 0.6619], ["Zr", 0.5082, 0.8132, 0.9344], ["Zn", 0.1407, 0.7763, 0.7239], ["Zn", 0.0859, 0.52, 0.7618], ["O", 0.6174, 0.1252, 0.8633], ["O", 0.3293, 0.148, 0.9591], ["O", 0.6768, 0.7415, 0.7434], ["O", 0.1868, 0.8258, 0.9599], ["Zn", 0.3185, 0.6564, 0.8866], ["Zn", 0.8936, 0.7763, 0.8376], ["Zr", 0.2147, 0.34, 0.7183], ["Zn", 0.9621, 0.8092, 0.9308], ["O", 0.7918, 0.3223, 0.9117], ["O", 0.6738, 0.3468, 0.641], ["Zn", 0.1375, 0.6366, 0.8331], ["O", 0.4625, 0.9876, 0.8074], ["O", 0.9918, 0.1736, 0.9139], ["Zn", 0.5224, 0.3403, 0.7723], ["Zn", 0.6147, 0.7461, 0.8297], ["O", 0.6282, 0.477, 0.7425], ["Zn", 0.4972, 0.3377, 0.6609], ["O", 0.6442, 0.4686, 0.9098], ["O", 0.8062, 0.4242, 0.8524], ["O", 0.1594, 0.3221, 0.9619], ["O", 0.2179, 0.9782, 0.7058], ["O", 0.7746, 0.3695, 0.6929], ["Zr", 0.5515, 0.5651, 0.7168], ["Zn", 0.9668, 0.8773, 0.7759], ["Zr", 0.1065, 0.3217, 0.8833], ["O", 0.6998, 0.6637, 0.8556], ["Zn", 0.3472, 0.5058, 0.658], ["O", 0.3736, 0.2404, 0.8001], ["Zr", 0.8108, 0.989, 0.8799], ["O", 0.8454, 0.6641, 0.9592], ["Zn", 0.4124, 0.6912, 0.7679], ["O", 0.8944, 0.4674, 0.7479], ["O", 0.0322, 0.6559, 0.6902], ["O", 0.9782, 0.1996, 0.8063], ["O", 0.8393, 0.6665, 0.6374], ["O", 0.3389, 0.8232, 0.686], ["O", 0.1744, 0.3437, 0.6387], ["Zn", 0.659, 0.6497, 0.8969], ["Zn", 0.949, 0.1696, 0.7658], ["Zn", 0.3937, 0.1539, 0.7218], ["O", 0.3323, 0.163, 0.6407], ["O", 0.8146, 0.8464, 0.9093], ["O", 0.9815, 0.7829, 0.7415], ["O", 0.4926, 0.1688, 0.6857], ["O", 0.0013, 0.5068, 0.6408], ["O", 0.6871, 0.8513, 0.6417], ["Zn", 0.0464, 0.3806, 0.663], ["O", 0.3603, 0.8425, 0.9101], ["Zn", 0.8219, 0.4425, 0.7862], ["O", 0.6764, 0.9995, 0.915], ["Zn", 0.6776, 0.4986, 0.8368], ["Zr", 0.8571, 0.5458, 0.6687], ["Zn", 0.3139, 0.4838, 0.9403], ["Zr", 0.3254, 0.983, 0.6683], ["Zn", 0.8261, 0.5026, 0.9374], ["O", 0.9638, 0.9619, 0.8588], ["O", 0.7481, 0.2432, 0.7994], ["O", 0.0663, 0.3459, 0.7436], ["Zn", 0.1368, 0.6404, 0.9382], ["Zn", 0.0365, 0.9739, 0.7169], ["O", 0.147, 0.9639, 0.9116], ["O", 0.7206, 0.5988, 0.6893], ["O", 0.5132, 0.1675, 0.7539], ["O", 0.6829, 0.4883, 0.7967], ["Zn", 0.0501, 0.0976, 0.8277], ["O", 0.5199, 0.3472, 0.8571], ["O", 0.8233, 0.159, 0.9626], ["O", 0.3438, 0.6718, 0.6402], ["O", 0.6492, 0.3195, 0.9609], ["Zn", 0.9606, 0.5627, 0.8768], ["O", 0.8495, 0.9293, 0.7017]]}, "definitions": "The barrier for holes is the channel's valence edge less the insulator's, and that for electrons is the insulator's conduction edge less the channel's. By our own rule, the glass's valence edge passes over one filled level for every 20 anions, which in oxides usually puts it 0.2 to 0.7 eV under the highest, and with nitrogen can put it further. Its conduction edge passes over up to as many empty levels that are spread over fewer than ten atoms.", "run_times": ["r²SCAN and HSE06 on the channel's crystal (4 atoms): 11 s on 16 vCPUs (Intel Xeon).", "melt, quench and vibrations of the glass with PET-MAD, 6 runs (122 atoms): 2,888 to 3,012 s each on 4 vCPUs (AMD EPYC).", "r²SCAN relaxation of the glass in the DFT code, 6 runs (122 atoms): 126 to 508 s each on 16 vCPUs (AMD EPYC).", "levels of the glass in the DFT code, once with HSE06 and twice with dielectric-dependent PBE0, 6 runs (122 atoms): 383 to 909 s each on 16 vCPUs (AMD EPYC, Intel Xeon).", "melt and quench of the insulator on the channel with PET-MAD, 10 runs (306 atoms): 651 to 2,883 s each on 16 vCPUs (AMD EPYC, Intel Xeon).", "r²SCAN relaxation of the stack in the DFT code, 10 runs (396 atoms): 434 to 730 s each on 16 vCPUs (AMD EPYC, Intel Xeon)."]}